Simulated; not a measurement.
{"material": "amorphous Si₈₂Zr₁₈ oxynitride with 67% N", "family": "silicate glasses and oxynitrides", "design": {"base": "Si", "second": "Zr", "second_percent": 18, "third": null, "third_percent": 0, "fourth": null, "fourth_percent": 0, "nitrogen": 67}, "nominal_atomic_percent": {"N": 40.18, "O": 19.79, "Si": 32.82, "Zr": 7.21}, "method": "One cell of this glass, which learned potentials quenched from the melt and DFT then relaxed. One cell's values scatter about the glass's. Springs kept the hot anions from pairing. So fast a quench leaves more disorder than a real glass has, and the composition may really crystallise or unmix. VASP then calculated the cells in r²SCAN+rVV10 at one k-point, without spin. A learned potential proposes how the ions follow a strain or a field, and directions in which it slides are pinned. That can leave one cell's modulus a fifth too high. The moduli are Voigt's averages, an upper bound. Neighbours are counted within 1.32 times the cation's usual distance to its three nearest anions, and their means are over the cations. The mean bond length averages each kind of bond's median. The formation energy is from the elements' crystals and molecules, with no correction. The electrons' responses are plain r²SCAN's. The spectrum is of independent electrons on a finer mesh, with the empty bands raised by HSE06's shift. Tauc's line is fitted where α is 30,000 to 200,000 per cm, and no gap is given where it ends well below the cells' lowest transitions. The index is at 633 nm, from ε∞ in a finite field, with that spectrum's dispersion.", "check_against_measurements": {"summary": "Against measurements on dense films and bulk glasses of oxides and oxynitrides, this method's mean error, and its root-mean-square error in a change, were: density 1% low and 5% (45 cases); Young's modulus 18% low and 21% (29 cases); index 1% high and 3% (34 cases); dielectric constant κ 3% low and 37% (76 cases); Tauc gap 13% low and 23% (31 cases, and 1 with no value). Over amorphous materials of all sorts, they were 1% high and 2% for 50 bond lengths, and 1% high and 13% for 53 coordination numbers. No formation energy or thermal conductivity was compared.", "properties": {"density": {"bar": "met", "least_change_taken_as_resolved": "12%"}, "Young's modulus": {"bar": "missed, with an error in a change of 21% (23% among films), against a bar of 11% and 64% for predicting no change", "least_change_taken_as_resolved": "26%"}, "refractive index": {"bar": "missed, with an error in a change of 4.1% among films, against a bar of 3.5% and 19% for predicting no change", "least_change_taken_as_resolved": "7%"}, "dielectric constant κ": {"bar": "missed, with an error in a change of 37% (45% among films), against a bar of 15% and 90% for predicting no change", "least_change_taken_as_resolved": "45%"}, "Tauc gap": {"bar": "missed, with an error in a change of 23%, against a bar of 9% and 39% for predicting no change", "least_change_taken_as_resolved": "26%"}, "mean bond length": {"bar": "missed, with an error in a change of 2.7% among films, against a bar of 2% and 22% for predicting no change", "least_change_taken_as_resolved": "4%"}, "mean coordination number": {"bar": "missed, with an error in a change of 13% (15% among films), against a bar of 10% and 69% for predicting no change", "least_change_taken_as_resolved": "17%"}}}, "atoms_in_the_cell": {"N": 42, "O": 19, "Si": 34, "Zr": 7}, "density_g_per_cm3": 3.287, "youngs_modulus_gpa": 170.59, "mean_coordination": 4.244, "mean_bond_length_angstrom": 1.805, "formation_energy_ev_per_atom": -1.686, "bulk_modulus_gpa": 128.953, "shear_modulus_gpa": 66.662, "failures": [], "structure_from_the_learned_potential": {"cubic_cell_side_angstrom": 10.81, "positions_angstrom": {"N": [[10.649, 2.725, 2.625], [5.961, 4.758, 6.738], [7.295, 0.189, 2.889], [9.656, 9.27, 2.83], [6.502, 7.642, 9.815], [6.804, 5.77, 4.376], [4.009, 3.204, 5.034], [3.722, 7.443, 2.43], [2.062, 0.765, 0.189], [1.567, 2.217, 4.303], [0.283, 6.343, 6.069], [8.645, 4.521, 2.751], [9.329, 1.153, 7.083], [9.72, 0.696, 4.351], [4.029, 2.771, 10.717], [5.212, 9.88, 5.843], [5.273, 9.523, 1.044], [4.516, 7.569, 7.748], [6.089, 8.641, 3.637], [5.243, 2.681, 7.795], [9.255, 6.962, 4.181], [0.481, 10.566, 8.647], [3.689, 7.532, 10.332], [4.856, 0.56, 3.42], [10.551, 4.766, 8.399], [8.243, 8.726, 0.483], [10.498, 9.466, 6.246], [7.684, 3.806, 8.914], [2.353, 3.179, 1.86], [1.758, 3.057, 6.92], [8.906, 6.115, 10.161], [2.152, 6.174, 8.25], [8.16, 9.705, 5.243], [1.346, 2.567, 9.588], [1.159, 7.625, 3.759], [7.221, 6.451, 1.731], [10.22, 7.272, 1.546], [2.346, 9.185, 1.52], [5.199, 5.177, 9.545], [6.59, 2.161, 5.226], [4.873, 4.725, 1.703], [8.451, 3.079, 0.648]], "O": [[10.763, 9.908, 0.474], [8.323, 5.917, 7.232], [9.444, 1.548, 9.666], [1.437, 4.948, 3.862], [5.375, 10.275, 8.875], [2.747, 5.052, 10.687], [6.178, 2.602, 2.586], [3.027, 9.492, 4.226], [10.696, 4.657, 0.879], [3.225, 0.745, 5.843], [6.829, 1.363, 10.049], [8.51, 10.024, 8.858], [2.892, 6.574, 5.592], [0.873, 6.781, 10.385], [6.995, 7.638, 6.174], [2.188, 8.684, 7.284], [10.66, 7.719, 8.128], [3.078, 0.516, 8.556], [0.962, 0.242, 2.653]], "Si": [[3.024, 7.102, 7.133], [1.413, 6.286, 4.829], [8.118, 2.42, 9.962], [9.715, 8.899, 1.178], [4.268, 4.481, 0.098], [8.676, 10.334, 3.658], [9.585, 0.4, 8.511], [3.855, 8.49, 0.998], [0.242, 1.353, 3.578], [6.023, 4.151, 8.347], [10.37, 7.74, 3.179], [1.278, 3.487, 3.158], [2.333, 2.482, 0.294], [1.636, 0.825, 9.322], [9.651, 3.663, 1.691], [9.463, 0.04, 5.915], [0.6, 9.182, 7.621], [2.592, 2.367, 5.662], [1.322, 10.468, 1.205], [2.506, 8.446, 3.076], [6.43, 1.442, 3.771], [6.566, 9.003, 5.238], [8.832, 5.103, 8.698], [7.683, 7.152, 0.15], [10.391, 6.145, 0.322], [4.065, 10.623, 4.754], [6.94, 5.939, 6.08], [5.051, 6.986, 9.312], [5.845, 10.003, 2.587], [0.918, 3.458, 8.215], [5.487, 3.116, 6.021], [8.168, 6.005, 3.325], [2.379, 6.45, 9.97], [0.508, 6.19, 7.711]], "Zr": [[5.507, 6.698, 2.936], [4.097, 9.709, 7.526], [6.973, 9.761, 10.11], [4.149, 2.974, 2.894], [9.319, 7.76, 6.123], [6.994, 4.17, 1.571], [4.861, 1.48, 9.316]]}}, "structure_relaxed_by_dft": {"cubic_cell_side_angstrom": 10.789, "positions_angstrom": {"N": [[10.645, 2.702, 2.588], [5.95, 4.74, 6.722], [7.277, 0.194, 2.879], [9.632, 9.26, 2.822], [6.488, 7.63, 9.81], [6.787, 5.747, 4.368], [4.01, 3.196, 5.04], [3.727, 7.441, 2.421], [2.075, 0.764, 0.197], [1.557, 2.231, 4.299], [0.276, 6.324, 6.051], [8.645, 4.501, 2.769], [9.35, 1.16, 7.084], [9.699, 0.702, 4.35], [4.032, 2.781, 10.679], [5.194, 9.854, 5.826], [5.24, 9.538, 1.029], [4.521, 7.538, 7.71], [6.071, 8.627, 3.614], [5.237, 2.671, 7.787], [9.236, 6.96, 4.174], [0.489, 10.529, 8.637], [3.675, 7.535, 10.289], [4.833, 0.571, 3.422], [10.52, 4.747, 8.373], [8.208, 8.714, 0.494], [10.475, 9.443, 6.229], [7.671, 3.793, 8.888], [2.38, 3.173, 1.859], [1.769, 3.074, 6.915], [8.893, 6.111, 10.14], [2.155, 6.142, 8.224], [8.138, 9.697, 5.239], [1.348, 2.563, 9.576], [1.152, 7.607, 3.752], [7.215, 6.432, 1.745], [10.207, 7.278, 1.527], [2.326, 9.151, 1.507], [5.18, 5.172, 9.518], [6.582, 2.128, 5.246], [4.889, 4.727, 1.691], [8.427, 3.086, 0.644]], "O": [[10.728, 9.93, 0.475], [8.294, 5.924, 7.236], [9.433, 1.542, 9.671], [1.44, 4.945, 3.828], [5.357, 10.227, 8.857], [2.74, 5.063, 10.69], [6.16, 2.593, 2.607], [3.004, 9.473, 4.217], [10.692, 4.66, 0.884], [3.204, 0.751, 5.834], [6.809, 1.368, 10.035], [8.496, 10.006, 8.845], [2.897, 6.537, 5.554], [0.859, 6.77, 10.322], [6.978, 7.624, 6.144], [2.184, 8.644, 7.25], [10.628, 7.698, 8.093], [3.07, 0.507, 8.536], [0.974, 0.235, 2.664]], "Si": [[3.035, 7.052, 7.1], [1.401, 6.269, 4.813], [8.101, 2.419, 9.941], [9.689, 8.903, 1.167], [4.26, 4.487, 0.103], [8.655, 10.322, 3.65], [9.581, 0.396, 8.512], [3.843, 8.485, 0.983], [0.243, 1.35, 3.577], [6.007, 4.143, 8.335], [10.345, 7.732, 3.164], [1.274, 3.484, 3.131], [2.342, 2.487, 0.288], [1.637, 0.818, 9.31], [9.64, 3.662, 1.682], [9.443, 0.044, 5.913], [0.605, 9.157, 7.596], [2.583, 2.373, 5.658], [1.322, 10.45, 1.207], [2.491, 8.424, 3.067], [6.412, 1.427, 3.783], [6.547, 8.991, 5.208], [8.809, 5.097, 8.688], [7.668, 7.133, 0.165], [10.373, 6.144, 0.312], [4.043, 10.6, 4.748], [6.918, 5.923, 6.067], [5.045, 6.974, 9.281], [5.82, 9.989, 2.574], [0.906, 3.444, 8.205], [5.486, 3.096, 6.031], [8.154, 5.997, 3.319], [2.373, 6.443, 9.936], [0.51, 6.169, 7.692]], "Zr": [[5.48, 6.652, 2.927], [4.085, 9.678, 7.505], [6.954, 9.749, 10.089], [4.131, 2.953, 2.926], [9.29, 7.74, 6.121], [6.979, 4.141, 1.607], [4.842, 1.465, 9.3]]}}, "run_times": ["melt and quench on the learned potential PET-MAD-S 1.6 (with VASP's single points, to correct its pressure), 4 runs (100 to 102 atoms): 2,993 to 6,487 s each on 4 vCPUs (AMD EPYC, Intel Xeon).", "r²SCAN+rVV10 relaxation in VASP, 6 runs (100 to 102 atoms): 224 to 587 s each on 16 vCPUs (AMD EPYC).", "r²SCAN response to a field in VASP, 4 runs (100 atoms): 711 to 1,674 s each on 16 vCPUs (AMD EPYC, Intel Xeon).", "r²SCAN+rVV10 force constants in VASP, 4 runs (100 atoms): 328 to 978 s each on 16 vCPUs (AMD EPYC, Intel Xeon).", "r²SCAN+rVV10 elastic constants in VASP, 6 runs (100 to 102 atoms): 533 to 811 s each on 16 vCPUs (AMD EPYC, Intel Xeon).", "HSE06 levels in VASP, 4 runs (100 atoms): 113 to 219 s each on 16 vCPUs (AMD EPYC, Intel Xeon).", "r²SCAN optical spectrum in VASP, 4 runs (100 atoms): 500 to 740 s each on 16 vCPUs (AMD EPYC).", "melt and quench on the learned potential PET-MAD-S 1.6, 2 runs (100 atoms): 6,838 to 6,842 s each on 4 vCPUs (AMD EPYC)."]}